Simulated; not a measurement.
{"property": "binding of a point defect to a dislocation", "host": "ZnS", "host_structure": "zinc-blende", "dislocation": "30° Shockley partial", "burgers_vector": "1/6⟨112⟩, 2.20 Å long", "line": "⟨110⟩", "glide_plane": "{111}", "core": "S core", "form": "glide set, unreconstructed", "defect": "Te in place of S", "series": ["Substitutes for S, and its vacancy, at the 30° Shockley partial (S core) in ZnS, by defect", "Te in place of S at the dislocations of ZnS, by dislocation"], "definition": "The defect's energy in the perfect crystal less that at its best place found at the core, each over the same cell without it, so that a positive value means attraction. The defect is defined by the atoms added and removed, and may take any shape. The main value has the Fermi level at the middle of each method's own gap, and on each side the charge that HSE06 makes stable there, among those found. The cores' own bands keep their filling.", "cell": "A periodic cell of 576 atoms, 15.2 Å long along the line, has two straight dislocations of opposite sign, joined by a ribbon of intrinsic stacking fault. Each lies 18 Å from the nearest other, and the cell was strained to cancel its mean stress, except along the line. The two cores are chemically unlike, and can carry opposite charges, which shifts each one's electrostatic potential. One dislocation takes the defect.", "method": "Plane-wave PAW DFT in our DFT code, at 0 K, with no vibrations or spin–orbit coupling. Every run has a cutoff of 330 eV (the middle of its fade, and below the program's default for many elements) and Gaussian smearing of 0.01 eV. r²SCAN relaxed the structures, at its own lattice. The values in HSE06 and a dielectric-dependent r²SCAN hybrid (18.4% exact exchange, which is 1/ε∞ in r²SCAN) are single points on those. Each supercell's energy follows our DFT code's search for lower electronic states, magnetic ones included. The reference is a perfect supercell of 576 atoms with the same length along the line. Forces are under 0.02 eV/Å, at the k-point (¼, ¼, ¼). Charged cells have Kumagai and Oba's correction, with r²SCAN's static permittivity (a mean of 8.5), and the two cells are aligned by the potential at the atoms farthest from the cores. A charge counts only where our own test finds its carriers bound to the defect, and not spread through the cell or along a core. A carrier that only a hybrid's own relaxation would trap is missed.", "search": "At the core the learned potential PET-MAD made 55 relaxations, from unlike sites and from random leaps. At each charge of the main search another learned potential relaxed 35 starts. DFT relaxed 26 structures: the lowest of those and some sites picked for their strain or bonding, and at other charges its own lowest and some with a bond opened. The perfect crystal was searched likewise, with 3 in DFT.", "known_errors": "This kind of calculation missed its small check against measurements. In Si, r²SCAN binds neutral O 44% and neutral B 90% more strongly than measured, and neutral Au 53% more weakly, though measurements average over sites. A weaker check of sites, mostly against images of nitride alloys, passed with 9 of 10: in eight cases in GaN, AlN and diamond (four from one experiment) r²SCAN puts the solute on the observed side of the core, as its size alone would, and in GaN it picks the dislocation that gathers more Al, but not the one that gathers more Mg. Binding energies in other hosts, and the charge levels, are unchecked. In 15 repeats, a cell with 1.8 times the atoms changed r²SCAN's binding by 0.025 eV (3%) on average, and by up to 0.08 eV (20%) for a charged dopant in GaAs. In 5, a longer line changed it by 0.016 eV (1%) on average. In 29 random cases, two searches from different seeds, one twice as wide and neither with exchanges of atoms, gave main values within 0.05 eV in 25. For a vacancy and an interstitial in SiC they differed by 0.6 and 0.7 eV (19 and 66%). In 6 cases the energy at some charge differed by over 0.1 eV, so the other charges and the levels are less sure. On 67 bindings in 14 semiconductors, r²SCAN in VASP differed by 0.024 eV (2%) on average, and at most by 0.18 eV (43%), for Cu in InP. That leaves out five in which VASP ended in another spin state, and those in which it gave no value. In 58 tests of r²SCAN, PBEsol and RPBE on small cells, these settings gave forces within 0.5% of those at 600 eV with the default cores.", "doubts": ["A charged defect's binding here includes the electrostatic potential of a charged line, which depends on the distance to the other core, and in a real crystal on its screening.", "Some of these results are doubtful; see the notes after them."], "charge": {"at_the_core": 2, "in_the_perfect_crystal": 0}, "binding_energy_eV": {"r²SCAN": -0.14, "HSE06": 0.27, "dielectric-dependent r²SCAN hybrid": 0.02}, "agreement": "They disagree on the sign. They span 0.41 eV, or 286% of their mean size.", "by_charge": {"+3": {"r²SCAN at the core": "1 S + 3 Zn at 2.51–2.69 Å, 1.0 μB, but not stable while the clean core is neutral, so the core itself may hold these carriers", "r²SCAN in the perfect crystal": "not calculated"}, "+2": {"r²SCAN at the core": "1 S + 3 Zn at 2.52–2.68 Å, 0.0 μB", "r²SCAN in the perfect crystal": "leaves holes in a band"}, "+1": {"r²SCAN at the core": "3 Zn at 2.54–2.55 Å, 1.0 μB", "r²SCAN in the perfect crystal": "not calculated"}, "0": {"r²SCAN at the core": "4 Zn at 2.55–2.60 Å, 0.0 μB", "r²SCAN in the perfect crystal": "4 Zn at 2.56 Å, 0.0 μB", "binding_eV": {"r²SCAN": 0.24, "HSE06": 0.23}}, "−2": {"r²SCAN at the core": "changes the other dislocation's bonds, probably by passing carriers to it", "r²SCAN in the perfect crystal": "leaves electrons in a band"}}, "charge_levels": {"about": "Transitions between the charges that count, in eV above the perfect crystal's valence edge, so with no shallow, hydrogen-like ones. HSE06 has only the charges that r²SCAN makes stable, or nearly so, in or near its gap, at the core or in the crystal. The core's are given only within the window in which the clean core stays neutral, as judged by the clean array's bands and by opening or forming a bond to trap two carriers, with like trials of one.", "r²SCAN": {"crystal's_gap": 2.71, "in_the_perfect_crystal": "none found", "window": [0.99, 2.47], "at_the_core": {"+2/0": 1.16}, "binding_eV_with_the_Fermi_level_at_the_window's_ends": [0.59, 0.24]}, "HSE06": {"crystal's_gap": 3.38, "in_the_perfect_crystal": "none found", "window": [1.42, 3.14], "at_the_core": {"+2/0": 1.71}, "binding_eV_with_the_Fermi_level_at_the_window's_ends": [0.81, 0.23]}}, "by_place": {"about": "r²SCAN's binding at each unlike place that it relaxed, with the charge 0 there and in the perfect crystal. ", "columns": ["x from the core's middle (Å)", "y", "the clean site's volume (% over the crystal's)", "nearest atoms", "binding (eV)"], "rows": [[-1.3, 3.0, 4.0, "4 Zn at 2.55–2.60 Å", 0.24], [2.1, 3.0, 2.2, "4 Zn at 2.55–2.61 Å", 0.18], [-9.4, -9.4, 0.1, "4 Zn at 2.56 Å", 0.01, "between the dislocations"], [-2.7, 0.0, -2.0, "4 Zn at 2.50–3.02 Å", -0.05], [1.5, -3.2, -2.3, "4 Zn at 2.52–2.61 Å", -0.11], [0.3, -0.1, 10.1, "4 Zn at 2.51–2.77 Å", -0.15]]}, "structures_in_r²SCAN": {"about": "Of the main states. Atoms are given in Å from the guest, with z along the line, and at the core y normal to {111}. The crystal's nearest neighbours are 2.33 Å apart. A Löwdin charge depends on its basis, and suits only a comparison of the two places.", "clean_core": {"period_ang": 3.81, "in_7.62_ang_of_line": {"rings_of_3_4_5_or_7_atoms": {}, "atoms_without_their_four_usual_neighbours": {"S bonded to 3 Zn": 2}}, "shortest_and_longest_bonds_ang": {"Zn–S": [2.24, 2.51]}, "least_and_greatest_bond_angle_deg": [86, 135]}, "at_the_core": {"ang_from_the_core's_middle": 0.4, "side": "level with its middle", "clean_site's_Voronoi_volume_percent_over_the_crystal's": 10.1, "clean_site's_neighbours": {"Zn": 3}, "electron's_potential_energy_at_the_clean_site_over_the_far_atoms'_eV": 1.51, "nearest_atoms": "1 S + 3 Zn at 2.52–2.68 Å", "ang_off_its_site": 1.1, "host_atoms_that_moved_over_0.3_bonds": 1, "Lowdin_charge_e": -0.31, "moment_added_to_the_cell_muB": 0.0, "charge_correction_eV": 0.37, "atoms": ["Te 0.00 0.00 0.00", "S 0.07 -0.05 2.52", "Zn -2.36 1.08 -0.16", "Zn 0.07 -2.57 -0.53", "Zn 2.31 0.97 -0.97", "S 3.36 0.09 0.95", "Zn 2.21 0.92 2.79", "S 1.25 -3.19 1.33", "S -3.27 0.14 1.73", "S -1.75 3.31 0.16", "S 0.08 0.03 -3.75", "S -2.18 -3.07 -0.37", "S -3.17 0.17 -2.12", "S 1.78 3.21 -1.41", "Zn 0.09 -2.35 3.17", "Zn 0.57 3.93 0.43", "S 1.17 -3.10 -2.47", "Zn -2.01 0.92 3.57"]}, "in_the_perfect_crystal": {"nearest_atoms": "4 Zn at 2.56 Å", "ang_off_its_site": 0.0, "host_atoms_that_moved_over_0.3_bonds": 0, "Lowdin_charge_e": -0.99, "moment_added_to_the_cell_muB": 0.0, "relaxation_volume_from_the_cell's_pressure_ang3": 15.6, "atoms": ["Te 0.00 0.00 0.00", "Zn -1.21 0.86 -2.08", "Zn -1.21 0.86 2.08", "Zn 0.00 -2.56 0.00", "Zn 2.41 0.85 0.00", "S 0.00 0.00 3.87", "S 0.00 0.00 -3.87", "S 3.36 0.00 1.94", "S 1.12 -3.17 1.94", "S 3.36 0.00 -1.94", "S 1.12 -3.17 -1.94", "S 2.24 3.17 0.00", "S -2.24 -3.17 0.00", "S -1.12 3.17 1.94", "S -1.12 3.17 -1.94", "S -3.37 0.00 -1.94", "S -3.37 0.00 1.94"]}}, "notes_on_the_results": {"doubts": ["r²SCAN's value is between the two unlike charges that HSE06 makes stable. Between its own stable charges it's 0.24 eV."]}, "run_times": ["r²SCAN relaxation of the host alone in the dipole's cell, with a search for lower electronic states, in our DFT code (576 atoms): 43 s on one H100.", "a search of a defect's sites and shapes, with the learned potential PET-MAD, 2 runs (576 atoms): 269 to 350 s each on 16 vCPUs (AMD EPYC 9755).", "r²SCAN relaxation of the defect in the dipole's cell, with a search for lower electronic states, in our DFT code, 26 runs (576 atoms): 42 to 319 s each on one H100.", "relaxations with a learned potential, and not DFT, 8 runs (576 atoms): 2 to 17 s each on one shared H100.", "r²SCAN relaxation of the host after the guest has left, in the dipole's cell, with a search for lower electronic states, in our DFT code, 6 runs (576 atoms): 44 to 62 s each on one H100.", "HSE06 single point of the defect in the dipole's cell, with a search for lower electronic states, in our DFT code, 4 runs (576 atoms): 99 to 121 s each on one H100.", "HSE06 single point of the host alone in the dipole's cell, with a search for lower electronic states, in our DFT code (576 atoms): 93 s on one H100.", "r²SCAN relaxation of carriers that the clean core traps, in the dipole's cell, with a search for lower electronic states, in our DFT code, 7 runs (576 atoms): 48 to 412 s each on one H100.", "HSE06 single point of carriers that the clean core traps, in the dipole's cell, with a search for lower electronic states, in our DFT code, 3 runs (576 atoms): 89 to 92 s each on one H100.", "dielectric-dependent r²SCAN hybrid single point of the defect in the dipole's cell, with a search for lower electronic states, in our DFT code (576 atoms): 134 s on one H100.", "dielectric-dependent r²SCAN hybrid single point of the host alone in the dipole's cell, with a search for lower electronic states, in our DFT code (576 atoms): 127 s on one H100.", "r²SCAN relaxation of the host alone in the perfect supercell, with a search for lower electronic states, in our DFT code (576 atoms): 36 s on one H100.", "r²SCAN relaxation of the defect in the perfect supercell, with a search for lower electronic states, in our DFT code, 3 runs (576 atoms): 45 to 76 s each on one H100.", "HSE06 single point of the defect in the perfect supercell, with a search for lower electronic states, in our DFT code (576 atoms): 102 s on one H100.", "HSE06 single point of the host alone in the perfect supercell, with a search for lower electronic states, in our DFT code (576 atoms): 92 s on one H100.", "dielectric-dependent r²SCAN hybrid single point of the defect in the perfect supercell, with a search for lower electronic states, in our DFT code (576 atoms): 135 s on one H100.", "dielectric-dependent r²SCAN hybrid single point of the host alone in the perfect supercell, with a search for lower electronic states, in our DFT code (576 atoms): 130 s on one H100."]}